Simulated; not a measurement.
{"formula": "MgHgS2", "space_group": "P3m1", "property": "point defect", "of": {"defect": "Mg on Hg's site"}, "method": {"name": "r²SCAN supercell at one k-point, searched from several starting structures in PBEsol, corrected for its size, and set against HSE06's band edges", "program": "VASP 6.6.1, with our DFT code for the band edges and the permittivity, and pydefect 0.10.1 for the correction"}, "notes": ["Charges from +2 to −2 were calculated, in a supercell of 48 atoms whose images lie 10.6 Å apart. There, at one mean-value k-point, away from Γ, VASP relaxed 17 defect structures with PBEsol, and then, with r²SCAN, the best at each charge that the defect held. A relaxation stops, often at its first step in the second functional, once it is predicted to gain under 4 meV more in the first or 8 meV in the second, and that gain is counted. One that runs out of steps may have up to 50 meV left. The size correction (after Kumagai and Oba) uses a static permittivity of 10.0 to 12.1 by axis.", "An electron that might trap itself beside it wasn't sought. Only the nearest neighbours are listed, so longer bonds may be left out."], "caution": "Some of these results are doubtful; see the notes after them.", "structure": {"cell": {"a": 4.108, "c": 6.66}, "sites": [["Mg", "1a", 0, 0, 0], ["Hg", "1b", "1/3", "2/3", 0.4892], ["S", "1a", 0, 0, 0.6309], ["S", "1b", "1/3", "2/3", 0.105]], "relaxed_in": "r²SCAN", "starting_structure": "a calculated one from the Open Quantum Materials Database"}, "values": {"host_band_gap_eV": 1.73, "stable_charges": [0], "transition_levels": [], "formation_energy_with_fermi_level_at_valence_band_top_eV": {"+2": 0.11, "0": -0.1}, "formation_energy_with_fermi_level_in_mid_gap_eV": -0.1, "growth_for_these_energies": {"favours_the_defect": "most", "chemical_potentials_from_elements_at_0_K_eV": {"Mg": -2.87, "Hg": 0.0}, "in_equilibrium_with": ["the phases into which the crystal would decompose, in its place", "solid HgS from the Materials Project", "solid MgS from the Materials Project"]}}, "ground_state": {"method": "r²SCAN", "program": "our DFT code", "energy_above_hull_meV_per_atom": 40, "magnetic_order": "none"}, "notes_on_the_results": {"notes": ["Aligned by the mean electrostatic potential, HSE06's valence-band top lies 0.37 eV below r²SCAN's, and its conduction-band bottom 0.20 eV above r²SCAN's, whose gap is 1.16 eV with the supercell's settings. These values leave out spin–orbit coupling, which narrows the ground state's gap by 0.03 eV. Unless it is said below, a deep level stays put while those edges move, so its depth changes by that edge's shift.", "The defect is neutral at every Fermi level, with no level in the gap. No positive state was found to be stable in the gap (though the crossing (+2/0) lies only 0.11 eV inside the valence band).", "At a charge of 0, it has 4 S at 2.43 to 2.46 Å, where Hg had 4 S at 2.55 Å.", "At a charge of +2 it or the atoms near it can rearrange, but the best such structure that was found misses being stable by 0.21 eV where it comes nearest: it has 4 S at 2.34 to 2.45 Å, where Hg had 4 S at 2.55 Å, and lies 0.4 Å off the site, and 2 S atoms have moved 1.0 Å off their sites, and two S have formed a bond of 2.13 Å.", "These energies put the crystal 40 meV per atom above its competing phases of other formulas, so it is taken as level with them, which narrows the chemical potentials' range or fixes them.", "The remaining notes are on the crystal's structure and ground state.", "Another structure of this formula, one from Alexandria in space group Pna2_1, lies 5 meV per atom below the crystal.", "Without spin–orbit coupling, a narrow gap in r²SCAN of a compound of Sb, Te, Hg or Tl can be too wide as well as too narrow."], "on_the_method": {"known_error": "This sort of defect wasn't checked systematically, but donors' levels deeper than 0.1 eV were 0.4 eV from measured ones on average, and anion vacancies' 0.6 eV; formation energies were 0.5 eV off for Schottky and Frenkel pairs, nearly all in halides, and a like calculation of neutral oxygen vacancies was 0.8 eV off."}}, "run_times": {"this_property": ["Our DFT code, r²SCAN single point (4 atoms, 144 k-points): 5 s on 4 vCPUs (Intel Xeon).", "Our DFT code, HSE06 single point (4 atoms, 196 k-points): 22 s on 16 vCPUs (Intel Xeon).", "Our DFT code, r²SCAN single point with band energies (4 atoms, 240 k-points, bands at 4 k-points): 5 s on 4 vCPUs (Intel Xeon).", "Our DFT code, r²SCAN DFPT Γ-point phonons, permittivity and Born charges with their ground state (4 atoms, 288 k-points, 1,125-point k-mesh for the density and further k-points of its own for the field's response): 25 s on 16 vCPUs (AMD EPYC).", "pydefect, finite-size charge corrections, 16 runs: 2 to 3 s each on 4 vCPUs, summing to 34 s.", "Its runs, timed or not, include those on the perfect crystal, and any on an element, but not those behind its hull of competing phases."]}}